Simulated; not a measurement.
{"formula": "ScHf2AuN", "space_group": "P4/mmm", "property": "orbital make-up of the electronic states", "method": {"name": "r²SCAN, with Löwdin's projections of the states", "program": "our DFT code", "known_error": "In our tests on 61 crystals, our DFT code and VASP agreed within 0.05 eV on a centre and 1 point on a share nine times in ten, but another choice of orbitals often changes a share by 10 to 60% of itself, and typically moves a centre by 0.1 eV, or by 0.3 for an early metal's d and 0.7 for a metal's p."}, "notes": ["Our DFT code projects the states on free atoms' orbitals, made orthogonal by Löwdin's method, and our own script averages over energy, so counts and shares are approximate.", "A shell's centre is the mean energy of the middle 80% of its filled states, over all its element's atoms, and its marks are the means around their 10% and 90% points. Its count includes its share of the bonds, so a formally empty shell has one too.", "What a shell has below the lowest energy that is counted, as in the 2s bands of N, O and F, is left out, so its count can be short.", "Energies are from the Fermi level, and states are counted down to −12 eV. A shell may have gaps between its marks, so its centre is a mean and needn't be a level. Weight in a distant band can pull a mark far out, and the centre too.", "Densities of states are of both spins, and are converged to about 5%, except beside narrow peaks and in dips. Those at the Fermi level are averaged over about 0.1 eV, so beside a steep edge they take in its tail.", "The rest of the states lies in shells that aren't named, such as most elements' outer s, or in no orbital, as between the atoms. Most metals' empty p shells aren't projected on, so their neighbours' counts and shares take in part of that weight.", "The d shell of Sc is wide enough to take in part of the neighbours' states, so its weight in the filled states and at the Fermi level can be too high.", "These states are calculated without spin–orbit coupling, which would split Au 5d and Hf 5d."], "structure": {"cell": {"a": 4.381, "c": 4.363}, "sites": [["Sc", "1a", 0, 0, 0], ["Hf", "2e", 0, 0.5, 0.5], ["Au", "1c", 0.5, 0.5, 0], ["N", "1b", 0, 0, 0.5]], "relaxed_in": "r²SCAN", "starting_structure": "a calculated one from the Alexandria database"}, "values": {"filled_shells": {"Sc 3d": {"electrons_per_atom": 1.8, "centre_eV": -2.44, "lower_mark_eV": -6.0, "upper_mark_eV": -0.5}, "Hf 5d": {"electrons_per_atom": 2.9, "centre_eV": -2.71, "lower_mark_eV": -6.1, "upper_mark_eV": -0.6}, "Au 5d": {"electrons_per_atom": 9.5, "centre_eV": -5.14, "lower_mark_eV": -5.6, "upper_mark_eV": -4.4}, "N 2p": {"electrons_per_atom": 4.1, "centre_eV": -5.4, "lower_mark_eV": -7.0, "upper_mark_eV": -4.0}}, "states_at_the_fermi_level_per_eV_per_atom": 0.32, "mean_states_per_eV_per_atom_in_ranges_from_the_fermi_level": {"−1.5 to 0 eV": 0.61, "−0.3 to 0 eV": 0.26, "0 to 0.3 eV": 0.42, "0 to 1.5 eV": 0.7}, "shares_at_the_fermi_level_percent": {"Hf 5d": 62, "Sc 3d": 24, "Au 5d": 8, "N 2p": 2, "the rest": 3}, "states_at_the_fermi_level_per_eV_per_atom_of_its_element": {"Sc 3d": 0.39, "Hf 5d": 0.5, "Au 5d": 0.13, "N 2p": 0.039}}, "ground_state": {"method": "r²SCAN", "program": "our DFT code", "energy_above_hull_meV_per_atom": 54, "magnetic_order": "none"}, "notes_on_the_results": {"notes": ["Within 1.5 eV of the Fermi level the density of states, per eV and atom and averaged over about 0.1 eV, is highest (1.11) at +1.25 eV. Within 1.5 eV of the Fermi level it is lowest (0.25) at −0.20 eV."]}, "run_times": {"this_property": ["Our DFT code, r²SCAN single point with density of states (5 atoms, 8×8×8 k-mesh, 15×15×15 k-mesh for the density of states): 26 s on 4 vCPUs (AMD EPYC)."]}}